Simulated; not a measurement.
{"formula": "KDy2Cl7", "space_group": "P2_1/c", "property": "electric field gradients and quadrupole couplings", "method": {"name": "r²SCAN+rVV10", "program": "our DFT code", "known_error": "In our tests on 74 crystals, 83 quadrupole couplings of various elements lay typically 10% from the measured ones, and within 25% four times in five, though small ones can be far off."}, "notes": ["The gradients are for atoms at rest. Vzz is the tensor's principal value of largest size. A coupling is the size of eQVzz/h, for the isotope's tabulated quadrupole moment Q (Stone, IAEA, INDC(NDS)-0833, 2021). A site's number counts its element's sites in the structure's order.", "Any hyperfine field from the 4f moments of Dy is left out.", "The remaining notes are on the crystal's structure and ground state.", "Dy is calculated as trivalent, with its 4f electrons held in the core, so their moment and levels are left out. Its PAW file is pslibrary's, regenerated with an added f projector that was set by agreement with VASP.", "The gap in r²SCAN+rVV10 is usually too narrow, but the 4f levels that are left out, above all Pr's and Tb's, can really lie inside a wide gap, and make the real one narrower still."], "caution": "Some of these results are doubtful; see the notes after them.", "structure": {"cell": {"a": 6.82, "b": 12.525, "c": 12.459, "beta": 90.4}, "sites": [["K", "4e", 0.3018, 0.2089, 0.4591], ["Dy", "4e", 0.2097, 0.6614, 0.7532], ["Dy", "4e", 0.2872, 0.5363, 0.2626], ["Cl", "4e", 0.0153, 0.6713, 0.3349], ["Cl", "4e", 0.0627, 0.067, 0.6217], ["Cl", "4e", 0.0605, 0.0918, 0.8852], ["Cl", "4e", 0.2357, 0.6844, 0.0994], ["Cl", "4e", 0.4222, 0.5223, 0.8716], ["Cl", "4e", 0.4556, 0.5707, 0.6132], ["Cl", "4e", 0.5072, 0.7085, 0.3197]], "relaxed_in": "r²SCAN+rVV10", "starting_structure": "a measured one from the Crystallography Open Database"}, "values": {"sites": {"K": {"Vzz_1e21_V_per_m2": 0.84, "asymmetry": 0.64, "isotope": "39K", "quadrupole_coupling_size_MHz": 1.23, "highest_NQR_line_MHz": 0.653}, "Dy1": {"Vzz_1e21_V_per_m2": null}, "Dy2": {"Vzz_1e21_V_per_m2": null}, "Cl1": {"Vzz_1e21_V_per_m2": -3.7, "asymmetry": 0.21, "Vzz_axis": "at 89° to its shortest bond (to Dy)", "isotope": "35Cl", "quadrupole_coupling_size_MHz": 7.32, "highest_NQR_line_MHz": 3.69}, "Cl2": {"Vzz_1e21_V_per_m2": -4.97, "asymmetry": 0.56, "Vzz_axis": "at 82° to its shortest bond (to Dy)", "isotope": "35Cl", "quadrupole_coupling_size_MHz": 9.81, "highest_NQR_line_MHz": 5.16}, "Cl3": {"Vzz_1e21_V_per_m2": -3.93, "asymmetry": 0.96, "Vzz_axis": "at 88° to its shortest bond (to Dy)", "isotope": "35Cl", "quadrupole_coupling_size_MHz": 7.77, "highest_NQR_line_MHz": 4.44}, "Cl4": {"Vzz_1e21_V_per_m2": -4.6, "asymmetry": 0.11, "Vzz_axis": "at 85° to its shortest bond (to Dy)", "isotope": "35Cl", "quadrupole_coupling_size_MHz": 9.1, "highest_NQR_line_MHz": 4.56}, "Cl5": {"Vzz_1e21_V_per_m2": 3.76, "asymmetry": 0.68, "Vzz_axis": "at 35° to its shortest bond (to Dy)", "isotope": "35Cl", "quadrupole_coupling_size_MHz": 7.43, "highest_NQR_line_MHz": 3.99}, "Cl6": {"Vzz_1e21_V_per_m2": 3.87, "asymmetry": 0.97, "isotope": "35Cl", "quadrupole_coupling_size_MHz": 7.65, "highest_NQR_line_MHz": 4.39}, "Cl7": {"Vzz_1e21_V_per_m2": -3.82, "asymmetry": 0.33, "Vzz_axis": "at 88° to its shortest bond (to Dy)", "isotope": "35Cl", "quadrupole_coupling_size_MHz": 7.55, "highest_NQR_line_MHz": 3.84}}}, "ground_state": {"method": "r²SCAN+rVV10", "program": "our DFT code", "energy_above_hull_meV_per_atom": 0, "magnetic_order_without_4f_moments": "none"}, "notes_on_the_results": {"notes": ["In 10²¹ V/m², Vzz comes out as +4.45 (asymmetry 0.99) at Dy1 and +5.14 (asymmetry 0.89) at Dy2. That isn't given as a value, since the 4f electrons are frozen as a round shell, which leaves out their own gradient.", "By Löwdin's projections, Cl2's p orbital along the axis of Vzz holds 1.88 electrons, and the two across it 1.80 each on average; Cl3's p orbital along the axis of Vzz holds 1.88 electrons, and the two across it 1.80 each on average; Cl4's p orbital along the axis of Vzz holds 1.90 electrons, and the two across it 1.80 each on average. These counts move charge from anions to cations, so they compare only between sites with like neighbours, and to about 0.03 electron. In our tests an imbalance of under 0.2 electron followed the gradient poorly.", "Where the asymmetry is near 1, Vzz's sign and axis say little.", "The remaining notes are on the crystal's structure and ground state.", "The crystal's relaxation moved far from the starting structure."]}, "run_times": {"this_property": ["Our DFT code, r²SCAN+rVV10 single point with electric field gradients (40 atoms, 45 k-points): 32 s on 16 vCPUs (AMD EPYC).", "Our DFT code, r²SCAN+rVV10 single point (40 atoms, 45 k-points): 51 s on 16 vCPUs (AMD EPYC).", "Together these used 22 vCPU-minutes."]}}